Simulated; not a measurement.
{"formula": "Ca2MgZn3In4", "space_group": "P-4m2", "property": "electric field gradients and quadrupole couplings", "method": {"name": "r²SCAN", "program": "dft", "known_error": "In our tests on 74 crystals, 83 quadrupole couplings of various elements lay typically 10% from the measured ones, and within 25% four times in five, though small ones can be far off."}, "notes": ["The gradients are for atoms at rest. Vzz is the tensor's principal value of largest size. A coupling is the size of eQVzz/h, for the isotope's tabulated quadrupole moment Q (Stone, IAEA, INDC(NDS)-0833, 2021). A site's number counts its element's sites in the structure's order.", "Spin–orbit coupling is left out, which can move the gradients at and beside In. In our tests it moved some heavy elements' by next to nothing, and Bi's in Bi₂Se₃ by over half."], "caution": "Some of these results are doubtful; see the notes after them.", "values": {"sites": {"Ca": {"Vzz_1e21_V_per_m2": 1.13, "asymmetry": 0.41, "isotope": "43Ca", "quadrupole_coupling_size_MHz": 1.12, "highest_NQR_line_MHz": 0.235}, "Mg": {"Vzz_1e21_V_per_m2": -0.77, "asymmetry": 0.0, "isotope": "25Mg", "quadrupole_coupling_size_MHz": 3.69, "highest_NQR_line_MHz": 1.11}, "Zn1": {"Vzz_1e21_V_per_m2": -1.14, "asymmetry": 0.0, "isotope": "67Zn", "quadrupole_coupling_size_MHz": 3.37, "highest_NQR_line_MHz": 1.01}, "Zn2": {"Vzz_1e21_V_per_m2": -3.04, "asymmetry": 0.03, "isotope": "67Zn", "quadrupole_coupling_size_MHz": 8.96, "highest_NQR_line_MHz": 2.69}, "In1": {"Vzz_1e21_V_per_m2": -7.62, "asymmetry": 0.0, "Vzz_axis": "along c", "isotope": "115In", "quadrupole_coupling_size_MHz": 142, "highest_NQR_line_MHz": 23.7}, "In2": {"Vzz_1e21_V_per_m2": -8.39, "asymmetry": 0.0, "Vzz_axis": "along c", "isotope": "115In", "quadrupole_coupling_size_MHz": 157, "highest_NQR_line_MHz": 26.1}, "In3": {"Vzz_1e21_V_per_m2": -10.0, "asymmetry": 0.4, "Vzz_axis": "along c (towards a neighbouring Zn)", "isotope": "115In", "quadrupole_coupling_size_MHz": 187, "highest_NQR_line_MHz": 30.8}}}, "structure": {"cell": {"a": 4.362, "c": 12.234}, "sites": [["Ca", "2g", 0, 0.5, 0.2612], ["Mg", "1a", 0, 0, 0], ["Zn", "1b", 0.5, 0.5, 0], ["Zn", "2g", 0, 0.5, 0.6411], ["In", "1c", 0.5, 0.5, 0.5], ["In", "1d", 0, 0, 0.5], ["In", "2g", 0, 0.5, 0.8536]], "relaxed_in": "r²SCAN", "starting_structure": "a calculated one from the Alexandria database"}, "ground_state": {"method": "r²SCAN", "program": "dft", "energy_above_hull_meV_per_atom": 88, "magnetic_order": "none"}, "notes_on_the_results": {"notes": ["By Löwdin's projections, In1's p orbital along the axis of Vzz holds 1.10 electrons, and the two across it 0.79 each on average; In2's p orbital along the axis of Vzz holds 1.10 electrons, and the two across it 0.79 each on average; In3's p orbital along the axis of Vzz holds 1.20 electrons, and the two across it 1.03 each on average. These counts move charge from anions to cations, so they compare only between sites with like neighbours, and to about 0.03 electron. In our tests such counts followed large changes of a gradient, but not always those of about 10%.", "At Ca, Mg, Zn1 and Zn2, a coarser mesh of k-points may change the gradient by up to a quarter, or by 0.04 × 10²¹ V/m² where it is small."]}, "run_times": {"this_property": ["r²SCAN single point with electric field gradients, 2 runs (10 atoms): 19 s (864 k-points) and 22 s (1,690 k-points) on 16 vCPUs.", "r²SCAN single point (10 atoms, 384 k-points): 28 s on 4 vCPUs (AMD EPYC).", "Together these used 13 vCPU-minutes."]}}